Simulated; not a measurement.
{"formula": "Mn4P6ON12", "space_group": "I-43m", "property": "relaxed structure and formation energy", "method": {"name": "r²SCAN", "program": "dft", "known_error": "On compounds other than oxides and halides in our tests, it missed measured formation enthalpies by 0.06 eV per atom and volumes by 1.6% on average. Its competing phases and elements may have used any of our builds. Put on one zero, their energies agreed within 0.13 meV per atom in nine of ten, but about one magnetic run in fifty ended in another state."}, "notes": ["A learned potential took the relaxation's first steps, and DFT finished it. No distortion of lower symmetry was looked for, except any that an order of spins or orbitals brings, so the crystal may be unstable against one.", "The hull is built from a list of measured and predicted phases of these elements, in the same method. Most of those were relaxed by a learned potential and then loosely by DFT, which in a few left the potential's cell as it was.", "In our tests the cohesive energies of 22 transition metals missed by 0.4 eV per atom on average, and a compound carries its elements' errors in proportion.", "Our list of phases has no other structure of this formula, so none was compared.", "r²SCAN can choose the wrong magnetic order, or give one to a crystal that really has none."], "caution": "Some of these results are doubtful; see the notes after them.", "values": {"formation_energy_eV_per_atom": -0.787, "energy_above_hull_meV_per_atom": 0, "cohesive_energy_eV_per_atom": 4.85, "band_gap_eV": 3.04, "gap_is_direct": true, "least_direct_gap_eV": 3.04, "density_g_per_cm3": 3.63, "volume_Å3_per_atom": 11.74, "magnetic_order": "antiferromagnetic", "kind_of_order_is_decided_in_this_method": true, "net_moment_μB_per_formula_unit": 0.0, "dimensions_of_bonding": 3, "is_polar": false, "nearest_neighbours_Å": {"P–N": 1.63, "Mn–O": 2.08}, "neighbours": {"Mn": "1 O at 2.08 Å and 3 N at 2.13 Å [MnON₃, with angles of 93 and 123°]", "P": "4 N at 1.63 Å", "O": "4 Mn at 2.08 Å", "N": "2 P at 1.63 Å (124° apart) and 1 Mn at 2.13 Å"}, "shortest_distances_of_other_pairs_Å": {"Mn–Mn": 3.39}, "lowest_mixture_of_other_formulas": [{"formula": "Mn2PN3", "space_group": "Cmc2_1", "share_of_atoms": 0.484, "formation_energy_eV_per_atom": -0.678, "structure_is_from": "our own calculations"}, {"formula": "P3N5", "space_group": "C2/c", "share_of_atoms": 0.447, "formation_energy_eV_per_atom": -0.421, "structure_is_from": "the Materials Project"}, {"formula": "Mn2P2O7", "space_group": "C2/m", "share_of_atoms": 0.068, "formation_energy_eV_per_atom": -2.341}], "energy_above_that_mixture_meV_per_atom": -110}, "structure": {"cell": {"a": 8.143}, "sites": [["Mn", "8c", 0.1473, 0.1473, 0.1473], ["P", "12d", 0.25, 0.5, 0], ["O", "2a", 0, 0, 0], ["N", "24g", 0.1398, 0.1398, 0.4082]], "relaxed_in": "r²SCAN", "before_relaxation": {"source": "a guess, made by putting other elements into another crystal's structure, and relaxing or resizing it with learned potentials", "space_group": "I-43m", "cell": {"a": 8.14}, "sites": [["Mn", "8c", 0.1483, 0.1483, 0.1483], ["P", "12d", 0.25, 0.5, 0], ["O", "2a", 0, 0, 0], ["N", "24g", 0.1401, 0.1401, 0.4095]]}}, "notes_on_the_results": {"notes": ["Through its 1 O and 3 N, Mn shares corners with 3 Mn (Mn–O–Mn 109°) and 6 P. Through its 4 N, P shares corners with 4 Mn and 4 P (P–N–P 124°).", "The formation energy is relative to antiferromagnetic δ-Mn (lower in r²SCAN than its usual form), black P (measured enthalpies usually start from red P or else from white P, which lies higher), O₂ molecules and N₂ molecules.", "The relaxed crystal is itself among the listed phases, one built by analogy with a form of Zn₄P₆ON₁₂.", "In its magnetic order, a distortion strains the crystal by up to 0.4% and shifts atoms by up to 0.02 Å, which is averaged out in the structure that is given.", "The band gap is direct, at Γ.", "Without a U, the gap in r²SCAN of a compound with moments on an open d shell can be several times too narrow."]}, "run_times": {"relaxation_and_ground_state": ["The learned potential PET-OMat, first guess at the structure, which DFT may not use (23 atoms): 9 s on 4 vCPUs (AMD EPYC).", "r²SCAN single point, 7 runs (spin-polarised): from 8 s (23 atoms, 3×3×3 k-mesh, light settings) to 22 s (46 atoms, 16 k-points, light settings) on 4 vCPUs (AMD EPYC), summing to 97 s.", "r²SCAN single point, 3 runs (spin-polarised): from 11 s (46 atoms, 16 k-points, light settings) to 18 s (23 atoms, 192 k-points) on 16 vCPUs (AMD EPYC), summing to 40 s.", "r²SCAN relaxation, 2 runs (23 atoms, 32 k-points, spin-polarised): 12 s (5 steps) and 13 s (6 steps) on 16 vCPUs (AMD EPYC).", "r²SCAN single point with band energies, 2 runs (23 atoms, 192 k-points, spin-polarised): 27 s (bands at 29 k-points) and 39 s (bands at 52 k-points) on 16 vCPUs (AMD EPYC).", "Together these used 42 vCPU-minutes."]}}